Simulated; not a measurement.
{"formula": "Cs2Rb2V2O7", "space_group": "C2/m", "property": "relaxed structure and formation energy", "method": {"name": "r²SCAN", "program": "dft", "known_error": "On oxides and halides in our tests, it missed measured formation enthalpies by 0.07 eV per atom and volumes by 1% on average. Its competing phases and elements may have used any of our builds. Put on one zero, their energies agreed within 0.13 meV per atom in nine of ten, but about one magnetic run in fifty ended in another state."}, "notes": ["A learned potential took the relaxation's first steps, and DFT finished it. No distortion of lower symmetry was looked for, except any that an order of spins or orbitals brings, so the crystal may be unstable against one.", "The hull is built from a list of measured and predicted phases of these elements, in the same method. Most of those were relaxed by a learned potential and then loosely by DFT, which in a few left the potential's cell as it was.", "In our tests the cohesive energies of 22 transition metals missed by 0.4 eV per atom on average, and a compound carries its elements' errors in proportion.", "A label such as Rb1 counts that element's sites, in the structure's order.", "The formation energy is relative to bcc Cs, bcc Rb, bcc V and O₂ molecules.", "Our list of phases has no other structure of this formula, so none was compared.", "In a chromate or an alkali metal's vanadate, the gap in r²SCAN can be too wide, as four were by 15 to 23% in our tests."], "values": {"formation_energy_eV_per_atom": -2.473, "energy_above_hull_meV_per_atom": 0, "cohesive_energy_eV_per_atom": 4.94, "band_gap_eV": 3.93, "gap_is_direct": false, "least_direct_gap_eV": 4.02, "density_g_per_cm3": 4.08, "volume_Å3_per_atom": 20.39, "magnetic_order": "none", "dimensions_of_bonding": 3, "is_polar": false, "nearest_neighbours_Å": {"V–O": 1.68, "Rb–O": 2.79, "Cs–O": 3.02}, "neighbours": {"Cs": "10 O at 3.02 to 3.45 Å", "Rb1": "8 O (2 at 2.95, 4 at 3.08 and 2 at 3.25 Å) [distorted RbO₈ hexagonal bipyramid]", "Rb2": "6 O (4 at 2.79 and 2 at 3.23 Å) [RbO₆ octahedron, uneven bonds, angles 84 to 96°]", "V": "4 O (1 at 1.68, 2 at 1.69 and 1 at 1.82 Å) [VO₄ tetrahedron, angles 106 to 113°]", "O1": "2 V at 1.82 Å (180° apart), 2 Rb at 3.25 Å and 2 Cs at 3.28 Å", "O2 and O3": "1 V at 1.68 to 1.69 Å, 2 Rb at 2.79 to 3.23 Å and 3 Cs at 3.02 to 3.45 Å"}, "shortest_distances_of_other_pairs_Å": {"Cs–V": 3.55, "V–V": 3.64, "Rb–V": 3.72, "Cs–Rb": 3.75, "Rb–Rb": 3.86}, "lowest_mixture_of_other_formulas": [{"formula": "Cs3RbV2O7", "space_group": "C2/m", "share_of_atoms": 0.667, "formation_energy_eV_per_atom": -2.475, "structure_is_from": "OQMD"}, {"formula": "Rb4V2O7", "space_group": "C2/m", "share_of_atoms": 0.333, "formation_energy_eV_per_atom": -2.46, "structure_is_by_analogy": true}], "energy_above_that_mixture_meV_per_atom": -3}, "structure": {"cell": {"a": 10.864, "b": 6.494, "c": 7.719, "beta": 103.21}, "sites": [["Cs", "4i", 0.3263, 0, 0.2964], ["Rb", "2a", 0, 0, 0], ["Rb", "2c", 0, 0, 0.5], ["V", "4i", 0.3703, 0, 0.8033], ["O", "2b", 0, 0.5, 0], ["O", "4i", 0.2272, 0, 0.8525], ["O", "8j", 0.1114, 0.2876, 0.3139]], "relaxed_in": "r²SCAN", "before_relaxation": {"source": "a calculated one from the Open Quantum Materials Database", "space_group": "C2/m", "cell": {"a": 10.758, "b": 6.39, "c": 7.568, "beta": 103.77}, "sites": [["Cs", "4i", 0.3316, 0, 0.2937], ["Rb", "2a", 0, 0, 0], ["Rb", "2c", 0, 0, 0.5], ["V", "4i", 0.364, 0, 0.8001], ["O", "2b", 0, 0.5, 0], ["O", "4i", 0.2175, 0, 0.8518], ["O", "8j", 0.1197, 0.2828, 0.3231]]}}, "notes_on_the_results": {"notes": ["Through its 4 O, V shares a corner with 1 V (V–O–V 180°). That count leaves out Cs and Rb.", "The relaxed crystal is itself among the listed phases, one from OQMD.", "No moments survive from a start with parallel spins.", "The band gap is indirect, from Γ to the zone-boundary point k = (1, 0, 0). The least direct gap lies at Γ. Here k is in the reciprocal axes of the conventional cell."]}, "run_times": {"relaxation_and_ground_state": ["The learned potential PET-OMat, first guess at the structure, which DFT may not use (13 atoms): 9 s on 4 vCPUs (Intel Xeon).", "r²SCAN single point, 2 runs (13 atoms): 10 s (36 k-points, spin-polarised) and 14 s (144 k-points) on 4 vCPUs (Intel Xeon).", "r²SCAN relaxation (13 atoms, 36 k-points, 6 steps): 12 s on 4 vCPUs (Intel Xeon).", "r²SCAN single point with band energies (13 atoms, 36 k-points, bands at 77 k-points): 12 s on 16 vCPUs (Intel Xeon).", "r²SCAN single point with band energies (13 atoms, 36 k-points, bands at 10 k-points): 19 s on 4 vCPUs (Intel Xeon).", "Together these used 7.5 vCPU-minutes."]}}